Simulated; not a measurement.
{"formula": "NbAsO4", "space_group": "Pna2_1", "property": "Bader charges", "method": {"name": "r²SCAN, with Bader's analysis of the density", "program": "our DFT code", "known_error": "In our tests on over 100 crystals, our DFT code's and VASP's mean charges of an element differed by 0.01 e in the median, and by about 0.3 e at most, in perchlorates, where our DFT code's match a calculation with all the electrons."}, "notes": ["Sites are numbered by element in the order of the structure's list, and are given only where an element's atoms differ by 0.05 e or more.", "A Bader charge is not an oxidation state: in a salt it's usually smaller, and in an alloy it also counts how the atoms share the space.", "Our own script averages the atoms' charges, and gives any maximum of the density on a bond between two like atoms of a non-metal or metalloid to those atoms.", "The remaining notes are on the crystal's structure and ground state.", "In a wide-gap oxide of Ti, V, Nb, Ta, Mo or W, the gap in r²SCAN is typically 0 to 15% below the measured edge of absorption, by our tests."], "values": {"mean_charges_e": {"Nb": 2.88, "As": 1.88, "O": -1.19}, "charges_of_unlike_sites_e": {"O1": -1.17, "O2": -1.14, "O3": -1.22, "O4": -1.23}, "mean_basin_volumes_Å3": {"Nb": 9.2, "As": 16.2, "O": 13.8}}, "structure": {"cell": {"a": 5.477, "b": 4.931, "c": 11.917}, "sites": [["Nb", "4a", 0.1024, 0.0183, 0], ["As", "4a", 0.0766, 0.4097, 0.2519], ["O", "4a", 0.0895, 0.708, 0.4363], ["O", "4a", 0.1422, 0.2236, 0.5329], ["O", "4a", 0.1388, 0.8235, 0.8294], ["O", "4a", 0.1524, 0.1652, 0.1487]], "relaxed_in": "r²SCAN", "starting_structure": "a calculated one from the Materials Project"}, "ground_state": {"method": "r²SCAN", "program": "our DFT code", "energy_above_hull_meV_per_atom": 32, "magnetic_order": "none"}, "notes_on_the_results": {"notes": ["The remaining notes are on the crystal's structure and ground state.", "Another structure of this formula, one built by analogy with a form of BiNbO₄, in space group P-1, lies 13 meV per atom below the crystal."]}, "run_times": {"this_property": ["Our DFT code, r²SCAN single point with Bader charges (24 atoms, 120 k-points): 91 s on 4 vCPUs (Intel Xeon)."]}}